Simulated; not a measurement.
{"title": "Ligand's swap with surface hydrogen, on Ge(100)-(2×1), with one H on each dimer atom: ZrCp(NMe₂)₃ swaps NMe₂ for the hydrogen of Ge–H", "sort": "ligand's swap with surface hydrogen", "process": "Steps of this sort occur in area-selective deposition. These molecules and this surface are one of many combinations that were calculated for comparison, and need not be a working process.", "equation": "Ge–H* + ZrCp(NMe₂)₃ → Ge–NMe₂* + ZrH(C₅H₅)(NMe₂)₂", "notation": "A star marks what is bound to the surface. Cp is cyclopentadienyl and NMe₂ is dimethylamido.", "surface": "Ge(100)-(2×1), with one H on each dimer atom", "molecules": ["ZrCp(NMe₂)₃, (cyclopentadienyl)tris(dimethylamido)zirconium"], "series": [{"series": "on several surfaces: ZrCp(NMe₂)₃ swaps NMe₂ for the hydrogen of X–H", "what_changes": "the surface", "here": "Ge(100)-(2×1), with one H on each dimer atom"}, {"series": "on Ge(100)-(2×1), with one H on each dimer atom: a precursor of Zr swaps NMe₂ for the hydrogen of Ge–H", "what_changes": "the rest of the precursor", "here": "ZrCp(NMe₂)₃"}], "method": {"slab": "The slab was cut from the bulk crystal, with 7 atomic layers and an H-capped back. The lowest 2 layers and their H are held. The cell has r²SCAN+rVV10's own lattice constants. For this record DFT relaxed all but the 32 held atoms of the slab's 80 (Ge₅₆H₂₄), in a periodic cell of 11.31 by 11.31 Å at 90° (1.28 nm²) that is 30 Å high.", "dft": "Plane-wave PAW DFT in our DFT code, with a cutoff of 510 eV (around which the plane waves fade out), a 2×2 mesh of k-points shifted from Γ by 0.5 and 0.5 of a step, Gaussian smearing of 0.01 eV and a dipole correction. Each gas is one molecule in a box, at the same cutoff. Structures were converged on r²SCAN+rVV10's own forces, to 0.03 eV/Å unless a doubt says otherwise, by our optimiser, in which a learned potential only chooses the next point. Each energy is then a single point with a search for lower electronic states, magnetic ones included. The values in HSE06-D3(BJ), rev-vdW-DF2, RPBE and ωB97M-V are such single points on r²SCAN+rVV10's structures, and not those methods' own minima or saddles. RPBE has no dispersion term, so can put a state that dispersion binds, as it does a large adsorbed molecule, far too high.", "search": "Paths were searched with the potential PET-MAD (PET-MAD-S 1.6, learned from r²SCAN without spin), with D3(BJ) added. From 2 choices of reacting atoms it relaxed 355 poses with the bonds half made, tried to climb from 44 of them to saddles, and drove the bonds from 78 other starts, and found 14 paths, repeats included. A second learned potential made 75 further searches for saddles and relaxed 200 poses of the adsorbed gas. 5 of the lowest paths were then tried in DFT. The record gives one that runs downhill from the gas if there is one, and otherwise the lowest, preferring those without side reactions. Each saddle has a negative curvature in DFT, and was followed down on both sides. A lower path, or another reaction altogether, may exist. Any barrier between the gas and the path's start wasn't searched for in DFT.", "zero_point_terms": "They are harmonic, from the vibrations of 16 atoms at and around the reacting bonds, with all the others held. Each is for r²SCAN+rVV10's own states, and needn't suit a method whose value is between others. None is given for a value whose free molecule isn't wholly among those atoms.", "warnings": "The optimiser's points go through the program's interface for dynamics, which can warn of a trajectory's energy whenever the search jumps to an unrelated structure. A real change of electronic state at a given structure shows against its single point, and is then listed as a doubt."}, "known_errors": ["This sort of step hasn't been checked against measurements. Where 17 of our saddles' energies from the gas were set against experiments, mostly for small molecules on silicon and metals, r²SCAN+rVV10 was off by 0.38 eV on average (70% of their mean size), and too low in 16. On the same structures the error was 0.30 eV (55%) in rev-vdW-DF2, 0.28 eV (51%) in RPBE.", "In 97 random steps of this kind, searched with one potential, a second search with twice the tries found a path more than 0.1 eV lower, or one with no barrier, in 16, where barriers averaged 0.9 eV. Three slower ones hadn't ended, and neither search can find a mechanism that wasn't among its routes.", "On our structures, mostly of non-metals, VASP's single points repeated 133 of r²SCAN+rVV10's barriers to 0.008 eV on average (1% of their mean size), and 159 reaction energies to 0.012 eV (1%). A finer k-mesh moved such values by under 0.01 eV on average (under 1%), and by 0.17 eV at most.", "Energies are electronic ones, extrapolated to no smearing, with no zero-point, thermal or entropy terms and no spin–orbit coupling. They hold for this slab and coverage, and the slab's size wasn't varied for this case."], "doubts": ["Some of these results are doubtful; see the notes after them."], "reacting_bonds": {"site_and_mechanism": "at a GeH bonded to three Ge", "bonds_to_form": ["Ge50–N102", "Zr81–H74"], "bonds_to_break": ["Ge50–H74"], "bonds_free_to_break_or_stay": ["Zr81–N102"]}, "outcome": "Two saddles were found on the path. The path's largest rise is from the path's start to the products apart.", "values": [{"quantity": "barrier", "definition": "The energy of saddle 2 less that of the path's start. It's the path's largest rise from a minimum to a later saddle. In ωB97M-V, another of the path's saddles or minima gives a larger value, which is the one given.", "eV": {"r²SCAN+rVV10": 0.96, "HSE06-D3(BJ)": 0.96, "rev-vdW-DF2": 0.94, "RPBE": 1.84, "ωB97M-V": 1.1}, "agreement": "The slab's 4 methods with dispersion span 0.16 eV, or 17% of r²SCAN+rVV10's value.", "zero_point_term_to_add_eV": {"r²SCAN+rVV10": -0.01}}, {"quantity": "saddle's energy from the gas", "definition": "The energy of saddle 2 less that of the reactants apart. It's negative where the saddle lies below the gas's level. In ωB97M-V, another of the path's saddles or minima gives a larger value, which is the one given.", "eV": {"r²SCAN+rVV10": 0.29, "HSE06-D3(BJ)": 0.13, "rev-vdW-DF2": 0.34, "RPBE": 2.4, "ωB97M-V": 0.32}, "agreement": "The slab's 4 methods with dispersion agree on the sign, and span 0.21 eV, or 72% of r²SCAN+rVV10's value. RPBE, without dispersion, has the same sign as r²SCAN+rVV10."}, {"quantity": "reverse barrier", "definition": "The energy of saddle 2 less that of the path's end. It's the largest such rise on the way back from the path's end. In ωB97M-V, another of the path's saddles or minima gives a larger value, which is the one given.", "eV": {"r²SCAN+rVV10": 0.11, "HSE06-D3(BJ)": 0.11, "rev-vdW-DF2": 0.07, "RPBE": 0.14, "ωB97M-V": 0.35}, "agreement": "The slab's 4 methods with dispersion span 0.28 eV, or 255% of r²SCAN+rVV10's value.", "zero_point_term_to_add_eV": {"r²SCAN+rVV10": -0.02}}, {"quantity": "largest rise", "definition": "Each method's own largest rise from one state to a later one, between the reactants and the products, among the states that it calculated. In r²SCAN+rVV10 it's from the path's start to the products apart.", "eV": {"r²SCAN+rVV10": 1.4, "HSE06-D3(BJ)": 1.49, "rev-vdW-DF2": 1.32, "RPBE": 2.4, "ωB97M-V": 1.43}, "agreement": "The slab's 4 methods with dispersion span 0.17 eV, or 12% of r²SCAN+rVV10's value."}, {"quantity": "adsorption energy", "definition": "The energy of the path's start less that of the reactants apart. It's negative where the gas binds, before it reacts. Only places near the reacting sites were searched.", "eV": {"r²SCAN+rVV10": -0.68, "HSE06-D3(BJ)": -0.83, "rev-vdW-DF2": -0.6, "RPBE": 0.56, "ωB97M-V": -0.78}, "agreement": "The slab's 4 methods with dispersion agree on the sign, and span 0.23 eV, or 34% of r²SCAN+rVV10's value. RPBE, without dispersion, has the opposite sign to r²SCAN+rVV10."}, {"quantity": "reaction energy", "definition": "The energy of the products apart less that of the reactants apart. It's negative where the step releases energy. The surface after was relaxed from this path's end, and may not be in its lowest form.", "eV": {"r²SCAN+rVV10": 0.72, "HSE06-D3(BJ)": 0.66, "rev-vdW-DF2": 0.71, "RPBE": 0.93, "ωB97M-V": 0.65}, "agreement": "The slab's 4 methods with dispersion agree on the sign, and span 0.07 eV, or 10% of r²SCAN+rVV10's value. RPBE, without dispersion, has the same sign as r²SCAN+rVV10."}, {"quantity": "reaction energy before anything leaves", "definition": "The energy of the path's end less that of the reactants apart.", "eV": {"r²SCAN+rVV10": 0.18, "HSE06-D3(BJ)": 0.03, "rev-vdW-DF2": 0.28, "RPBE": 2.27, "ωB97M-V": -0.04}, "agreement": "The slab's 4 methods with dispersion disagree on the sign, and span 0.32 eV, or 178% of r²SCAN+rVV10's value. RPBE, without dispersion, has the same sign as r²SCAN+rVV10."}, {"quantity": "desorption energy of what leaves", "definition": "The energy of the products apart less that of the path's end. It includes the surface's relaxation afterwards, and no barrier to it was searched for.", "eV": {"r²SCAN+rVV10": 0.55, "HSE06-D3(BJ)": 0.64, "rev-vdW-DF2": 0.44, "RPBE": -1.33, "ωB97M-V": 0.69}, "agreement": "The slab's 4 methods with dispersion agree on the sign, and span 0.25 eV, or 45% of r²SCAN+rVV10's value. RPBE, without dispersion, has the opposite sign to r²SCAN+rVV10."}], "rate_constants": {"about": "log₁₀ of rates in s⁻¹ over one saddle at one site, by harmonic transition-state theory. Each takes its method's energies, and r²SCAN+rVV10's quantum vibrations of the atoms that the zero-point terms cover, with those under 50 cm⁻¹ raised to that. The spread is that of the methods with dispersion. It isn't the whole error, since tunnelling, other paths, anharmonic motion and the other atoms' entropy are left out. None is given where a barrier is too low for the theory, or from a molecule that the method binds by under 3kT. They haven't been checked against measurements, and aren't rates of growth or etching.", "tables": [{"of": "From the path's start over saddle 2. The molecule can desorb instead, so this doesn't rank gases by how readily they react. In ωB97M-V another saddle or minimum gives a larger rise, so there the step is probably slower. The products lie above this saddle, so the whole step can be far slower.", "rates": [{"celsius": 100, "log10_per_second": {"r²SCAN+rVV10": -1.0, "HSE06-D3(BJ)": -1.0, "rev-vdW-DF2": -0.8, "RPBE": null, "ωB97M-V": -1.2}, "spread_in_decades": 0.4}, {"celsius": 200, "log10_per_second": {"r²SCAN+rVV10": 1.7, "HSE06-D3(BJ)": 1.6, "rev-vdW-DF2": 1.9, "RPBE": null, "ωB97M-V": 1.5}, "spread_in_decades": 0.4}, {"celsius": 300, "log10_per_second": {"r²SCAN+rVV10": 3.4, "HSE06-D3(BJ)": 3.4, "rev-vdW-DF2": 3.6, "RPBE": null, "ωB97M-V": 3.3}, "spread_in_decades": 0.3}, {"celsius": 400, "log10_per_second": {"r²SCAN+rVV10": 4.7, "HSE06-D3(BJ)": 4.6, "rev-vdW-DF2": 4.8, "RPBE": null, "ωB97M-V": 4.6}, "spread_in_decades": 0.2}]}, {"of": "Backwards from the path's end over saddle 2. The molecule can desorb instead, so this doesn't rank gases by how readily they react. In ωB97M-V another saddle or minimum gives a larger rise, so there the step is probably slower.", "rates": [{"celsius": 100, "log10_per_second": {"r²SCAN+rVV10": 11.3, "HSE06-D3(BJ)": 11.3, "rev-vdW-DF2": 11.8, "RPBE": null, "ωB97M-V": 9.6}, "spread_in_decades": 2.2}, {"celsius": 200, "log10_per_second": {"r²SCAN+rVV10": 11.6, "HSE06-D3(BJ)": 11.6, "rev-vdW-DF2": 12.0, "RPBE": null, "ωB97M-V": 10.2}, "spread_in_decades": 1.8}, {"celsius": 300, "log10_per_second": {"r²SCAN+rVV10": 11.7, "HSE06-D3(BJ)": 11.8, "rev-vdW-DF2": 12.1, "RPBE": null, "ωB97M-V": 10.6}, "spread_in_decades": 1.5}, {"celsius": 400, "log10_per_second": {"r²SCAN+rVV10": 11.9, "HSE06-D3(BJ)": 11.9, "rev-vdW-DF2": 12.2, "RPBE": null, "ωB97M-V": 10.9}, "spread_in_decades": 1.3}]}]}, "notes": ["Where two minima follow each other on the path, the saddle between them wasn't located. They can differ in conformation or in bonding.", "A separate search over sites and conformers found no product of this equation alone that lies more than 0.05 eV below this path's."], "states": {"about": "All of these are r²SCAN+rVV10's, unless a key names another method. An atom's number is its place in the cell, and a bonded neighbour is any atom within about 1.3 times the sum of the covalent radii, which at a saddle can be a mere contact. Energies count from the surface before the step, with any arriving gas far away. An imaginary wavenumber is from DFT's curvature along a direction that the optimiser's model gave, so its size is a lower limit. Stiff vibrations are the harmonic ones above 1300 cm⁻¹, of the atoms around the reacting bonds alone. Bader's charges are left out where their basins were doubtful, and on a slab with covalent bonds between like atoms, where their signs can mislead. Löwdin's are on another scale, and are too positive by the electrons that their orbitals miss, as their mean shows. A slab's gap and edges are those of the whole thin slab at its k-points, surface states and underside included, so they aren't the material's own. Those points omit Γ, so they can overstate even the slab's gap, and serve only to compare states. Where a molecule has no bound empty level, its LUMO is a state of its box. The dipole is the whole cell's, and is positive where its positive end is on top.", "in_order": [{"state": "the surface before the step", "is": "a minimum", "lengths_Å": {"Ge50–H74": 1.54}, "stiff_vibrations_per_cm": [2048, 2056], "bonded_neighbours_Å": {"Ge50": "H74 1.54, Ge42 2.45, Ge47 2.45, Ge53 2.50", "H74": "Ge50 1.54"}, "loewdin_charges_e": {"Ge50": 0.1, "H74": -0.02, "mean of all atoms": 0.03}, "gap_eV": {"r²SCAN+rVV10": 1.39, "HSE06-D3(BJ)": 1.79}, "band_edges_from_the_vacuum_eV": {"r²SCAN+rVV10": {"highest_filled": -4.93, "lowest_empty": -3.54}, "HSE06-D3(BJ)": {"highest_filled": -5.11, "lowest_empty": -3.32}}, "dipole_e_Å": -0.01}, {"state": "the arriving gas", "is": "a molecule of ZrC₁₁H₂₃N₃", "lengths_Å": {"Zr81–N102": 2.07}, "bonded_neighbours_Å": {"Zr81": "N111 2.06, N93 2.06, N102 2.07, C85 2.54, C86 2.56, C84 2.57, C83 2.59, C82 2.59", "N102": "C101 1.44, C103 1.45, Zr81 2.07"}, "loewdin_charges_e": {"Zr81": 1.32, "N102": -0.43, "mean of all atoms": 0.04}, "homo_lumo_gap_eV": {"r²SCAN+rVV10": 3.54, "HSE06-D3(BJ)": 4.41}}, {"state": "the path's start", "is": "a minimum", "energy_eV": -0.68, "lengths_Å": {"Ge50–N102": 3.78, "Zr81–H74": 3.27, "Ge50–H74": 1.54, "Zr81–N102": 2.07}, "bonded_neighbours_Å": {"Ge50": "H74 1.54, Ge47 2.44, Ge42 2.45, Ge53 2.49", "H74": "Ge50 1.54", "Zr81": "N111 2.06, N102 2.07, N93 2.07, C86 2.56, C82 2.57, C85 2.58, C83 2.59, C84 2.59", "N102": "C101 1.44, C103 1.45, Zr81 2.07"}, "loewdin_charges_e": {"Ge50": 0.08, "H74": -0.02, "Zr81": 1.33, "N102": -0.4, "mean of all atoms": 0.03}, "gap_eV": {"r²SCAN+rVV10": 1.39, "HSE06-D3(BJ)": 1.79}, "dipole_e_Å": 0.14}, {"state": "saddle 1", "is": "a saddle", "energy_eV": 0.22, "lengths_Å": {"Ge50–N102": 2.41, "Zr81–H74": 2.32, "Ge50–H74": 1.6, "Zr81–N102": 2.2}, "angles_deg": {"H74–Ge50–N102": 74, "Zr81–N102–Ge50": 97, "Ge50–H74–Zr81": 122, "N102–Zr81–H74": 67}, "imaginary_wavenumber_per_cm": 36, "bonded_neighbours_Å": {"Ge50": "H74 1.60, N102 2.41, Ge47 2.52, Ge53 2.52, Ge42 2.62", "H74": "Ge50 1.60, Zr81 2.32", "Zr81": "N93 2.05, N111 2.06, N102 2.20, H74 2.32, C83 2.53, C84 2.55, C82 2.57, C85 2.59, C86 2.61", "N102": "C103 1.45, C101 1.46, Zr81 2.20, Ge50 2.41"}, "loewdin_charges_e": {"Ge50": 0.21, "H74": -0.12, "Zr81": 1.33, "N102": -0.4, "mean of all atoms": 0.03}, "gap_eV": {"r²SCAN+rVV10": 1.25, "HSE06-D3(BJ)": 1.63}, "dipole_e_Å": 0.49}, {"state": "intermediate 1", "is": "a minimum", "energy_eV": 0.2, "lengths_Å": {"Ge50–N102": 2.15, "Zr81–H74": 2.21, "Ge50–H74": 1.66, "Zr81–N102": 2.29}}, {"state": "intermediate 2", "is": "a minimum", "energy_eV": 0.23, "lengths_Å": {"Ge50–N102": 2.04, "Zr81–H74": 2.22, "Ge50–H74": 1.77, "Zr81–N102": 2.37}, "other_bonds_since_the_reactants": "Zr81–C94 formed"}, {"state": "saddle 2", "is": "a saddle", "energy_eV": 0.29, "lengths_Å": {"Ge50–N102": 1.99, "Zr81–H74": 2.07, "Ge50–H74": 2.12, "Zr81–N102": 2.47}, "angles_deg": {"H74–Ge50–N102": 71, "Zr81–N102–Ge50": 104, "Ge50–H74–Zr81": 115, "N102–Zr81–H74": 63}, "imaginary_wavenumber_per_cm": 29, "bonded_neighbours_Å": {"Ge50": "N102 1.99, Ge47 2.50, Ge53 2.52, Ge42 2.61", "H74": "Zr81 2.07", "Zr81": "N93 2.02, N111 2.10, N102 2.47, H74 2.07, H100 2.35, C84 2.53, C83 2.56, C85 2.56, C82 2.62, C86 2.62, C94 2.65", "N102": "C103 1.47, C101 1.48, Ge50 1.99, Zr81 2.47"}, "loewdin_charges_e": {"Ge50": 0.34, "H74": -0.3, "Zr81": 1.27, "N102": -0.38, "mean of all atoms": 0.03}, "gap_eV": {"r²SCAN+rVV10": 1.38, "HSE06-D3(BJ)": 1.77}, "dipole_e_Å": 0.38, "other_bonds_since_the_reactants": "Zr81–C94 and Zr81–H100 formed"}, {"state": "the path's end", "is": "a minimum", "energy_eV": 0.18, "lengths_Å": {"Ge50–N102": 1.96, "Zr81–H74": 1.96, "Ge50–H74": 2.84, "Zr81–N102": 2.64}, "bonded_neighbours_Å": {"Ge50": "N102 1.96, Ge47 2.48, Ge42 2.50, Ge53 2.51", "H74": "Zr81 1.96", "Zr81": "H74 1.96, N93 2.04, N111 2.10, N102 2.64, C83 2.55, C82 2.55, C84 2.56, C86 2.58, C85 2.58, C94 2.72", "N102": "C103 1.47, C101 1.48, Ge50 1.96, Zr81 2.64"}, "loewdin_charges_e": {"Ge50": 0.35, "H74": -0.36, "Zr81": 1.25, "N102": -0.38, "mean of all atoms": 0.03}, "gap_eV": {"r²SCAN+rVV10": 1.4, "HSE06-D3(BJ)": 1.81}, "dipole_e_Å": 0.24, "other_bonds_since_the_reactants": "Zr81–C94 formed"}, {"state": "the surface after the step", "is": "a minimum", "lengths_Å": {"Ge50–N102": 1.86}, "bonded_neighbours_Å": {"Ge50": "N102 1.86, Ge47 2.45, Ge42 2.48, Ge53 2.50", "N102": "C103 1.45, C101 1.45, Ge50 1.86"}, "loewdin_charges_e": {"Ge50": 0.39, "N102": -0.39, "mean of all atoms": 0.03}, "gap_eV": {"r²SCAN+rVV10": 1.36, "HSE06-D3(BJ)": 1.77}, "band_edges_from_the_vacuum_eV": {"r²SCAN+rVV10": {"highest_filled": -4.73, "lowest_empty": -3.36}, "HSE06-D3(BJ)": {"highest_filled": -4.94, "lowest_empty": -3.17}}, "dipole_e_Å": 0.11}, {"state": "the leaving gas", "is": "a molecule of ZrC₉H₁₈N₂", "lengths_Å": {"Zr81–H74": 1.89}, "stiff_vibrations_per_cm": [1570], "bonded_neighbours_Å": {"H74": "Zr81 1.89", "Zr81": "H74 1.89, N111 2.03, N93 2.06, C86 2.51, C82 2.52, C85 2.53, C84 2.56, C83 2.57, C110 2.75"}, "loewdin_charges_e": {"H74": -0.33, "Zr81": 1.2, "mean of all atoms": 0.04}, "homo_lumo_gap_eV": {"r²SCAN+rVV10": 3.9, "HSE06-D3(BJ)": 4.76}}]}, "structures": {"about": "Positions in Å of the reacting groups and the atoms that hold them, with the vacuum along +z. The slab is periodic in its plane, so two bonded atoms may be printed a cell apart. The minima and saddles are r²SCAN+rVV10's.", "the path's start": "Ge42 7.16 7.00 14.02; Ge47 9.99 9.81 13.99; Ge50 9.03 7.96 15.27; Ge53 10.78 6.19 15.26; H74 8.72 8.36 16.73; Zr81 8.97 9.22 19.87; C82 7.51 10.55 21.51; C83 8.83 10.74 21.96; C84 9.32 9.49 22.42; C85 8.30 8.53 22.26; C86 7.18 9.19 21.69; H87 6.87 11.31 21.09; H88 9.38 11.67 21.96; H89 10.31 9.31 22.83; H90 8.36 7.49 22.51; H91 6.24 8.72 21.44; C92 9.93 12.00 19.03; N93 9.14 10.86 18.61; C94 8.27 11.21 17.51; H95 10.51 12.41 18.19; H96 9.30 12.82 19.42; H97 10.65 11.72 19.80; H98 8.85 11.54 16.63; H99 7.59 12.04 17.77; H100 7.66 10.36 17.20; C101 8.13 6.48 18.58; N102 7.81 7.86 18.84; C103 6.44 8.17 18.50; H104 7.46 5.79 19.12; H105 8.02 6.23 17.51; H106 9.16 6.26 18.86; H107 6.27 8.08 17.42; H108 5.72 7.50 19.00; H109 6.19 9.20 18.78; C110 11.77 8.57 18.81; N111 10.81 8.28 19.86; C112 11.35 7.31 20.79; H113 12.02 7.66 18.24; H114 12.71 8.97 19.21; H115 11.36 9.30 18.10; H116 11.62 6.38 20.27; H117 12.27 7.68 21.27; H118 10.63 7.07 21.57", "saddle 1": "Ge42 7.18 7.04 14.14; Ge47 9.95 9.77 14.02; Ge50 9.14 7.99 15.60; Ge53 10.83 6.15 15.33; H74 9.91 8.75 16.79; Zr81 8.97 8.97 18.91; C82 7.07 9.87 20.38; C83 8.29 10.13 21.05; C84 8.85 8.90 21.45; C85 7.97 7.87 21.04; C86 6.88 8.47 20.38; H87 6.41 10.60 19.95; H88 8.72 11.11 21.22; H89 9.78 8.76 21.98; H90 8.10 6.81 21.20; H91 6.03 7.95 19.96; C92 10.10 11.94 18.95; N93 9.40 10.88 18.29; C94 8.53 11.36 17.24; H95 10.71 12.51 18.24; H96 9.42 12.66 19.43; H97 10.78 11.54 19.71; H98 9.09 11.86 16.44; H99 7.78 12.09 17.61; H100 7.97 10.54 16.77; C101 7.91 6.33 17.93; N102 7.74 7.73 17.55; C103 6.38 8.12 17.27; H104 7.13 6.01 18.64; H105 7.86 5.65 17.08; H106 8.89 6.18 18.39; H107 6.10 7.97 16.22; H108 5.65 7.56 17.87; H109 6.23 9.19 17.47; C110 11.97 8.56 18.77; N111 10.74 7.97 19.25; C112 11.03 6.80 20.06; H113 12.52 7.85 18.13; H114 12.64 8.83 19.60; H115 11.78 9.45 18.17; H116 11.60 6.06 19.47; H117 11.64 7.06 20.93; H118 10.12 6.32 20.41", "saddle 2": "Ge42 7.25 7.07 14.09; Ge47 10.01 9.85 14.08; Ge50 9.19 8.01 15.56; Ge53 10.85 6.14 15.31; H74 10.51 8.65 17.10; Zr81 9.58 9.45 18.76; C82 8.32 9.34 21.05; C83 9.67 9.68 21.30; C84 10.47 8.56 20.96; C85 9.62 7.55 20.47; C86 8.29 8.03 20.54; H87 7.47 9.97 21.22; H88 10.04 10.63 21.67; H89 11.55 8.51 21.02; H90 9.93 6.56 20.15; H91 7.39 7.49 20.28; C92 7.59 12.08 19.19; N93 8.39 11.07 18.55; C94 8.72 11.40 17.18; H95 8.07 13.06 19.12; H96 6.60 12.17 18.71; H97 7.45 11.84 20.24; H98 9.29 12.34 17.10; H99 7.83 11.47 16.54; H100 9.36 10.62 16.73; C101 8.25 6.62 17.70; N102 8.20 8.03 17.28; C103 6.80 8.48 17.17; H104 7.59 6.45 18.56; H105 7.92 5.94 16.91; H106 9.27 6.35 17.97; H107 6.19 7.81 16.56; H108 6.36 8.53 18.17; H109 6.77 9.48 16.74; C110 11.43 11.97 19.26; N111 11.33 10.60 18.81; C112 12.63 9.97 18.85; H113 12.14 12.55 18.64; H114 11.80 12.03 20.30; H115 10.46 12.46 19.23; H116 13.36 10.49 18.20; H117 13.06 9.97 19.87; H118 12.58 8.94 18.51", "the path's end": "Ge42 7.19 7.02 14.04; Ge47 10.01 9.84 14.08; Ge50 9.08 7.95 15.39; Ge53 10.84 6.16 15.29; H74 10.98 8.61 17.39; Zr81 9.97 9.51 18.82; C82 9.31 9.42 21.28; C83 10.72 9.41 21.25; C84 11.13 8.18 20.67; C85 9.98 7.43 20.36; C86 8.85 8.20 20.73; H87 8.70 10.22 21.67; H88 11.37 10.21 21.57; H89 12.15 7.88 20.48; H90 9.97 6.44 19.94; H91 7.81 7.90 20.64; C92 7.48 11.66 19.33; N93 8.51 10.92 18.65; C94 8.74 11.40 17.30; H95 7.75 12.73 19.43; H96 6.53 11.63 18.77; H97 7.31 11.26 20.32; H98 9.19 12.40 17.27; H99 7.82 11.43 16.70; H100 9.44 10.73 16.76; C101 8.37 6.74 17.73; N102 8.39 8.12 17.21; C103 7.01 8.62 17.19; H104 7.86 6.71 18.70; H105 7.84 6.05 17.07; H106 9.39 6.37 17.87; H107 6.32 7.92 16.69; H108 6.66 8.78 18.21; H109 6.96 9.57 16.66; C110 11.36 12.36 19.18; N111 11.48 10.96 18.83; C112 12.86 10.55 18.90; H113 11.91 13.00 18.47; H114 11.77 12.56 20.18; H115 10.31 12.67 19.19; H116 13.49 11.13 18.21; H117 13.27 10.69 19.92; H118 12.97 9.50 18.62"}, "notes_on_the_results": {"doubts": ["Another proposed path, which might be lower, came to nothing in DFT. The path has a hump, at which no saddle was found."]}, "run_times": ["search for the step's paths with the learned potential PET-MAD and D3(BJ), 2 runs (118 atoms): 8,955 to 15,603 s each on 16 vCPUs (Intel Xeon).", "first guesses at the step's saddles with the learned potential PET-MAD and D3(BJ), 2 runs (118 atoms): 636 to 670 s each on 16 vCPUs (AMD EPYC).", "searches for saddles and their ends with a learned potential, and not DFT, 4 runs (118 atoms): 5 to 664 s each on one shared H100.", "relaxations with a learned potential, and not DFT, 3 runs (88 to 118 atoms): 32 to 35 s each on one shared H100.", "checks of the proposed structures with the learned potential PET-MAD and D3(BJ), 3 runs (118 atoms): 39 to 264 s each on 8 vCPUs (AMD EPYC).", "search for the lowest product with the learned potential PET-MAD and D3(BJ) (118 atoms): 551 s on 16 vCPUs (AMD EPYC).", "r²SCAN+rVV10 relaxation in our DFT code, with the learned potential PET-MAD choosing the steps, 15 runs (80 to 118 atoms): 48 to 313 s each on 16 vCPUs (AMD EPYC, Intel Xeon).", "r²SCAN+rVV10 single point in our DFT code, with a search for lower electronic states, 21 runs (80 to 118 atoms): 100 to 425 s each on 16 vCPUs (AMD EPYC, Intel Xeon).", "r²SCAN+rVV10 relaxation of a molecule in our DFT code, with the learned potential PET-MAD choosing the steps, 3 runs (30 to 38 atoms): 51 to 121 s each on 16 vCPUs (AMD EPYC).", "r²SCAN+rVV10 single point of a molecule in our DFT code, with a search for lower electronic states, 3 runs (30 to 38 atoms): 36 to 78 s each on 16 vCPUs (AMD EPYC).", "rev-vdW-DF2 single point of a molecule in our DFT code, with a search for lower electronic states, 3 runs (30 to 38 atoms): 20 to 38 s each on 16 vCPUs (AMD EPYC).", "RPBE single point of a molecule in our DFT code, with a search for lower electronic states, 3 runs (30 to 38 atoms): 18 to 21 s each on 16 vCPUs (AMD EPYC).", "HSE06-D3(BJ) single point of a molecule in our DFT code, with a search for lower electronic states, 3 runs (30 to 38 atoms): 11 to 17 s each on one H200.", "ωB97M-V single point of a molecule in our DFT code, with a search for lower electronic states, 3 runs (30 to 38 atoms): 24 to 28 s each on one H200.", "rev-vdW-DF2 single point in our DFT code, with a search for lower electronic states, 3 runs (80 to 88 atoms): 76 to 116 s each on 16 vCPUs (AMD EPYC, Intel Xeon).", "RPBE single point in our DFT code, with a search for lower electronic states, 3 runs (80 to 88 atoms): 65 to 105 s each on 16 vCPUs (AMD EPYC).", "HSE06-D3(BJ) single point in our DFT code, with a search for lower electronic states, 3 runs (80 to 88 atoms): 18 to 21 s each on one H200.", "ωB97M-V single point in our DFT code, with a search for lower electronic states, 2 runs (80 to 88 atoms): 47 to 51 s each on one H200.", "r²SCAN+rVV10 force constants by finite differences in our DFT code, 12 runs (30 to 118 atoms): 83 to 2,346 s each on 16 vCPUs (AMD EPYC).", "r²SCAN+rVV10 search for saddles and their ends in our DFT code, with the learned potential PET-MAD choosing the steps (118 atoms): 8,297 s on 16 vCPUs (Intel Xeon).", "ωB97M-V single point in our DFT code, with a search for lower electronic states (80 atoms): 57 s on one H100.", "rev-vdW-DF2 single points on 5 structures in our DFT code, with a search for lower electronic states (118 atoms): 852 s on 16 vCPUs (AMD EPYC).", "RPBE single points on 5 structures in our DFT code, with a search for lower electronic states (118 atoms): 741 s on 16 vCPUs (AMD EPYC).", "HSE06-D3(BJ) single points on 5 structures in our DFT code, with a search for lower electronic states (118 atoms): 117 s on one H200.", "ωB97M-V single points on 5 structures in our DFT code, with a search for lower electronic states (118 atoms): 359 s on one H200."]}